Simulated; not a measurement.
{"formula": "CaNi5As2", "space_group": "Immm", "property": "relaxed structure and formation energy", "method": {"name": "r²SCAN", "program": "dft", "known_error": "On magnetic metals in our tests, it missed measured formation enthalpies by 0.08 eV per atom and volumes by 2% on average. Its competing phases and elements may have used any of our builds. Put on one zero, their energies agreed within 0.13 meV per atom in nine of ten, but about one magnetic run in fifty ended in another state."}, "notes": ["A learned potential took the relaxation's first steps, and DFT finished it. No distortion of lower symmetry was looked for, except any that an order of spins or orbitals brings, so the crystal may be unstable against one.", "The hull is built from a list of measured and predicted phases of these elements, in the same method. Most of those were relaxed by a learned potential and then loosely by DFT, which in a few left the potential's cell as it was.", "In our tests the cohesive energies of 22 transition metals missed by 0.4 eV per atom on average, and a compound carries its elements' errors in proportion.", "The states at the Fermi level are averaged over about 0.1 eV.", "A label such as Ni1 counts that element's sites, in the structure's order.", "The formation energy is relative to fcc Ca, ferromagnetic fcc Ni and black As (not its usual form).", "Our list of phases has no other structure of this formula, so none was compared."], "caution": "Some of these results are doubtful; see the notes after them.", "structure": {"cell": {"a": 3.724, "b": 6.623, "c": 9.028}, "sites": [["Ca", "2a", 0, 0, 0], ["Ni", "2d", 0.5, 0, 0.5], ["Ni", "8l", 0, 0.1841, 0.3547], ["As", "4j", 0.5, 0, 0.249]], "relaxed_in": "r²SCAN", "before_relaxation": {"source": "a calculated one from the Alexandria database", "space_group": "Immm", "cell": {"a": 3.738, "b": 6.716, "c": 9.129}, "sites": [["Ca", "2a", 0, 0, 0], ["Ni", "2d", 0.5, 0, 0.5], ["Ni", "8l", 0, 0.1851, 0.3544], ["As", "4j", 0.5, 0, 0.2489]]}}, "values": {"formation_energy_eV_per_atom": -0.41, "energy_above_hull_meV_per_atom": 69, "cohesive_energy_eV_per_atom": 4.3, "band_gap_eV": 0.0, "states_at_fermi_level_per_eV_per_atom": 0.65, "unenhanced_sommerfeld_coefficient_mJ_per_K2_per_mol_of_atoms": 1.53, "density_g_per_cm3": 7.21, "volume_Å3_per_atom": 13.91, "magnetic_order": "ferromagnetic", "kind_of_order_is_decided_in_this_method": false, "net_moment_μB_per_formula_unit": 0.9, "dimensions_of_bonding": 3, "is_polar": false, "nearest_neighbours_Å": {"Ni–As": 2.27, "Ca–As": 2.92}, "neighbours": {"Ca": "4 As at 2.92 Å [CaAs₄ square, angles 79 to 101°]", "Ni1": "2 As at 2.27 Å (180° apart) and 8 Ni at 2.58 Å", "Ni2": "3 As (1 at 2.29 and 2 at 2.42 Å) and 6 Ni at 2.44 to 2.79 Å", "As": "7 Ni (1 at 2.27, 2 at 2.29 and 4 at 2.42 Å) and 2 Ca at 2.92 Å"}, "shortest_distances_of_other_pairs_Å": {"Ca–Ni": 3.09, "Ca–Ca": 3.72}, "lowest_mixture_of_other_formulas": [{"formula": "Ca2Ni7As4", "space_group": "Pmn2_1", "share_of_atoms": 0.812, "formation_energy_eV_per_atom": -0.59, "structure_is_by_analogy": true}, {"formula": "Ni", "share_of_atoms": 0.188}], "energy_above_that_mixture_meV_per_atom": 69}, "notes_on_the_results": {"notes": ["Through its 4 As, Ca shares edges with 2 Ca and 4 Ni, and corners with 20 Ni. Through its 2 As, Ni1 shares corners with 4 Ca and 12 Ni (Ni–As–Ni 67 to 114°). Through its 3 As, Ni2 shares edges with 1 Ca and 3 Ni, and corners with 4 Ca and 12 Ni (Ni–As–Ni 67 to 134°).", "The relaxed crystal is itself among the listed phases, one from Alexandria.", "The magnetic order is undecided, since the lowest states are too close to rank with confidence. DFT often gives a metal weak moments that the real one lacks, so this one's may not be real."]}, "run_times": {"relaxation_and_ground_state": ["The learned potential PET-OMat, first guess at the structure, which DFT may not use (8 atoms): 12 s on 4 vCPUs (AMD EPYC).", "r²SCAN single point, 18 runs: from 11 s (8 atoms, 80 k-points, spin-polarised) to 48 s (8 atoms, 288 k-points, spin-polarised, light settings) on 4 vCPUs, summing to 7.1 min.", "r²SCAN relaxation (8 atoms, 320 k-points, spin-polarised, 6 steps): 29 s on 4 vCPUs (Intel Xeon 6975P-C).", "r²SCAN single point with band energies (8 atoms, 864 k-points, bands at 353 k-points, spin-polarised): 27 s on 16 vCPUs (AMD EPYC).", "Together these used 38 vCPU-minutes."]}}